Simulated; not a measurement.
{"formula": "Pa2S5", "space_group": "C2/c", "property": "spin–orbit splittings at the band edges", "method": {"name": "r²SCAN with spin–orbit coupling", "program": "dft", "known_error": "In our tests on 11 semiconductors with no atom heavier than tellurium, r²SCAN's split-off energies were typically 5% under the measured ones (in Carrier and Wei, arXiv:cond-mat/0403409), while its gaps are usually too narrow, and its spin splittings have had only one test against measurement (Sakano et al., arXiv:1205.3005)."}, "notes": ["The bands, and so the gap, were made self-consistent with spin–orbit coupling, with no atom moved.", "The crystal has an inversion, which with time reversal keeps every level twofold, so no band's spins are split.", "Coordinates of k are in the reciprocal axes of the conventional cell.", "The remaining notes are on the crystal's structure and ground state.", "Few compounds of Pa have been made, so a missing competing phase is likelier than usual.", "With spin–orbit coupling a gap in r²SCAN is usually too narrow, so it needn't be nearer the real one than the gap without."], "values": {"r²SCAN_gap_without_the_coupling_eV": 0.51, "r²SCAN_gap_with_the_coupling_eV": 0.39, "valence_top_at": "Γ", "conduction_bottom_at": "near k = (0.04, 0.38, 0)", "valence_spin_splitting_meV": 0, "valence_spin_splitting_coefficient_α_eV_Å": 0, "conduction_spin_splitting_meV": 0, "conduction_spin_splitting_coefficient_α_eV_Å": 0}, "structure": {"cell": {"a": 14.452, "b": 6.212, "c": 6.915, "beta": 96.65}, "sites": [["Pa", "8f", 0.1135, 0.2225, 0.0907], ["S", "4e", 0, 0.9226, 0.25], ["S", "8f", 0.0873, 0.384, 0.4281], ["S", "8f", 0.2194, 0.0823, 0.8219]], "relaxed_in": "r²SCAN", "starting_structure": "a calculated one from the Alexandria database"}, "ground_state": {"method": "r²SCAN", "program": "dft", "energy_above_hull_meV_per_atom": 0, "magnetic_order": "none"}, "notes_on_the_results": {"notes": ["Without the coupling, neither edge is a threefold level that lies clear of the other bands, so no split-off energy is given.", "The remaining notes are on the crystal's structure and ground state.", "At its size, the gap in r²SCAN is typically 20 to 40% too narrow, by our tests, and can be under half the real one."]}, "run_times": {"this_property": ["r²SCAN+SOC single point with band energies (14 atoms, 50 k-points, with a search for the band edges over many further k-points): 31 s on 16 vCPUs (Intel Xeon)."]}}